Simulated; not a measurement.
{"formula": "BaSnF4", "space_group": "Cmcm", "property": "Mössbauer parameters", "of": {"nucleus": "119Sn"}, "method": {"name": "r²SCAN", "program": "dft", "known_error": "In our tests its isomer shifts missed 27 measured ones by 0.12 mm/s on average, and its splittings were typically a quarter off, and too large for tin(II)."}, "notes": ["The parameters are for atoms at rest. Velocities are for the γ ray of 23.87 keV. The splitting has the sign of eQVzz, for the excited level's tabulated quadrupole moment Q of −132 mb (Stone, IAEA, INDC(NDS)-0833, 2021).", "The isomer shift is against CaSnO₃ or SnO₂, from the density at the nucleus by a straight line that is fitted to the measured shifts of 27 sites. How well it ranks similar crystals hasn't been tested.", "Spin–orbit coupling is left out, which can move the gradients at and beside Sn. In our tests it moved some heavy elements' by next to nothing, and Bi's in Bi₂Se₃ by over half.", "The remaining notes are on the crystal's structure and ground state.", "The gap of a halide in r²SCAN is typically 25 to 35% too narrow, by our tests."], "caution": "The crystal's structure or ground state is in some doubt; see the notes after the results.", "values": {"sites": {"Sn": {"isomer_shift_mm_per_s": 3.2, "quadrupole_splitting_mm_per_s": 2.16, "Vzz_1e21_V_per_m2": -25.9, "asymmetry": 0.16, "Vzz_axis": "along b"}}}, "structure": {"cell": {"a": 4.278, "b": 14.616, "c": 7.99}, "sites": [["Ba", "4c", 0, 0.2075, 0.25], ["Sn", "4c", 0, 0.9316, 0.25], ["F", "4c", 0, 0.3901, 0.25], ["F", "4c", 0, 0.6204, 0.25], ["F", "8f", 0, 0.1772, 0.5821]], "relaxed_in": "r²SCAN", "starting_structure": "a calculated one from the Alexandria database"}, "ground_state": {"method": "r²SCAN", "program": "dft", "energy_above_hull_meV_per_atom": 93, "magnetic_order": "none"}, "notes_on_the_results": {"notes": ["By Löwdin's projections, Sn's valence shell holds 1.67 s and 1.14 p electrons, of which the p orbital along the axis of Vzz holds 0.57 electrons, and the two across it 0.29 each on average. These counts move charge from anions to cations, so they compare only between sites with like neighbours, and to about 0.03 electron. In our tests such counts followed large changes of a gradient, but not always those of about 10%. In a few test crystals an s electron was worth about +3.6 mm/s of shift, and a p electron −0.4.", "The remaining notes are on the crystal's structure and ground state.", "The crystal's relaxation began in space group P2_1/m with 12 atoms in the primitive cell, and ended within 0.03 Å of the higher symmetry of space group Cmcm.", "The crystal lies 93 meV per atom above another structure of this formula, one from the Materials Project in space group P4/nmm."]}, "run_times": {"this_property": ["r²SCAN single point with electric field gradients (12 atoms, 162 k-points): 28 s on 4 vCPUs (Intel Xeon).", "r²SCAN single point (12 atoms, 162 k-points): 29 s on 4 vCPUs (Intel Xeon).", "Together these used 3.8 vCPU-minutes."]}}